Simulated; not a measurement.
{"property": "capture of carriers at a defect's level", "host": "zinc-blende GaAs", "formula": "GaAs", "space_group": "F-43m", "defect": "Mo on a site of Ga", "symbol": "Mo_Ga", "level": "(+1/0)", "series": ["Capture at the levels of Mo_Ga in zinc-blende GaAs", "Capture at the (+1/0) level of Mo_Ga in zinc-blende GaAs, alone and with a neighbouring defect", "Capture at the (+1/0) level of defects on a site of Ga in zinc-blende GaAs", "Capture at the (+1/0) level of Mo on a cation's site, in several hosts"], "method": "Every value is calculated by DFT, and not measured, in our plane-wave PAW DFT code. Each is under its method's name: the screened hybrid HSE06; DD-r²SCAN, which is r²SCAN with a share of 1/ε∞ = 0.086 of unscreened exact exchange; the middle-range hybrid HISS; or plain r²SCAN, whose gap is too narrow. The cell has 216 sites, on r²SCAN's lattice, with one mean-value k-point and smooth cutoffs centred on 300 eV (HSE06 and HISS) and 450 eV (DD-r²SCAN and r²SCAN). The defect's runs and the band edges take large frozen cores for As. Each charge's start came from a search of many sites, shapes and spins in r²SCAN and HSE06. HSE06 relaxed those starts. To find two states that a downhill path joins, one charge's structure is then given the other charge and relaxed. Each method relaxed both states at those spins, and followed each along the line through the minima, with closed shells kept unpolarised. Lower electronic states were searched for at both minima's structures, and not at the other points. The points take a looser SCF tolerance than the default, which moved a test's energy by under 0.2 meV. Where the carrier leaves its orbital on the defect, the difference of the two curves is extended as a straight line. Levels have Kumagai and Oba's correction (Phys. Rev. B 89, 195205), and count from that method's own band edges. The ions beyond the cell are added, as a second vibration that a point charge displaces, to the relaxation energies, Huang–Rhys factors, light, barriers and cross-sections. Cross-sections follow Alkauskas, Yan and Van de Walle (Phys. Rev. B 90, 075202), on each method's anharmonic curves. All take HSE06's electron–phonon coupling with the bands within 26 meV of the edge, uncorrected for the cell's charge, and a point charge's Sommerfeld factor at HSE06's harmonic mean mass. That analysis is by our own code. There is no spin–orbit coupling, dispersion term, vibrational entropy or narrowing of the gap by vibrations.", "lab_check": {"result": "This kind missed most of the marks that were set before it was compared with measurements. Only its levels passed. The figures are HSE06's, mostly for Si, Ge and GaN, and no gate oxide or silicon nitride was checked.", "levels": "Passed in HSE06 and DD-r²SCAN, and missed in the other two. 55 of 57 were found, and missed by 0.13 eV on average (10% of the gap), and by up to 0.67. DD-r²SCAN's missed by 0.13, HISS's by 0.18 and r²SCAN's by 0.28. Differences within a host missed by 0.14 eV, which is 90% of their mean size, though those over 0.2 eV had the right sign in 93% of pairs. The only three in oxides (Ga₂O₃ and ZnO) were all about 0.4 eV too shallow (34 to 71% of their depth). HSE06's gaps of GaN and AlN are 8% too narrow, and the other hybrids' 5 to 16% too wide. Oxides' gaps may be further off.", "relaxation_energies": "Missed. 20 were too large by 0.17 eV on average (53% of the measured mean), as an offset and not a factor, and the other hybrids' were larger still. In GaN about 0.07 eV of that comes from how the measured ones are defined. Changes within a host were good to 28%, and those over 0.1 eV had the right sign in 96% of pairs. Ten phonon energies were 37% too low, largely as they leave out the ions beyond the cell.", "light": "Missed. All 16 energies were too low, by 0.45 eV on average (17%; DD-r²SCAN's missed by 12% and HISS's by 11%) and by up to 1.3 in ZnO, though changes over 0.2 eV within a host all had the right sign. Ten widths in GaN were within 11% on average, but their order was unreliable.", "cross_sections": "Missed badly. 30 of 44 got a value. The 16 that release under three times their relaxation energy were off by a median factor of 10, and by up to 10⁵. The other 14 were off by a median factor of about 6,000, and by up to 10¹⁰ or more, nearly all too low, as were all 7 at attractive centres.", "barriers": "Missed. The cross-sections' own had a value for only 11, which missed by 0.02 eV on average, or as much as their size. Of the 16 classical barriers on the curves, 8 were under 0.1 eV, and the rest were 0.12 to 2.3 eV. So a high barrier or a small cross-section here doesn't show that the real capture is slow."}, "known_error": "A random sample, of 69 levels of 25 defects, was repeated in HSE06 in a cell about twice as large, at one k-point. In gaps over 2 eV the levels moved by 0.3% of the gap on average, the relaxation energies by 1.5% of their mean and the barriers by 5% of theirs. In narrower gaps those were 1.3%, 7% and 27%, the last mostly in a few cases. Cross-sections typically moved under twofold, but at worst by over 10⁵ (in Ge). By the later, fuller set of those repeats, about one in nine distances between the minima, and one in seven Huang–Rhys factors, moved by 10% or more. Searching 26 crossings in all coordinates changed their barriers by about 20% of their mean, and lowered 5 by over 0.1 eV. In a small cell, VASP's HSE06 repeated 172 sums of the two relaxation energies to 0.3% of their mean in the wider gaps, and to 0.5% in the narrower. In one more it ended in another electronic state, and was 55% higher. A barrier that rests on an extended curve is rough. Searching 47 defects again, with three times the random moves, found a state that was over 0.1 eV lower at 5 of their 154 stable charges (3%), all in oxides.", "definitions": "Q is the mass-weighted distance along the straight line from the higher charge's minimum (x = 0) to the lower's (x = 1). A charge's relaxation energy is its energy at the other's structure above its own minimum. Its phonon energy is from the cell's curvature along Q about that minimum, and its Huang–Rhys factor counts the phonons in its relaxation. A barrier on the curves is the least classical energy at which the two states meet, with the carrier at its band's edge. Tunnelling or a crossing off the line can make a real activation energy far lower, and a repulsive centre's field adds to it. Marcus's is (released − λ)²/4λ, for the mean relaxation energy λ, where the two are within twofold. A capture is inverted if it releases more than the final charge's relaxation energy. Light's energies are vertical ones, between the level and that band's edge. They're given where they lie in the gap and both charges keep the carrier on the defect, and don't show that it glows. A width is at half height, for a Gaussian. It takes one vibration along the line for all those in the cell, and so is narrower than they would give wherever soft and stiff ones both take part. A cross-section is for direct capture by many phonons alone, into one final structure, and is the coefficient over √(3kT/m), with the density-of-states mass. It leaves out capture through excited or hydrogen-like states, other vibrations, Auger capture and light, so a real one can be far larger. The carrier is taken to be in its band, though many oxides trap holes by themselves. A host's atom between the sites, with an empty site beside it, has sometimes just swung aside by about 1 Å, with its bonds whole. A small v is a vacancy.", "notes_with_values_in_HSE06_unless_they_name_another_method": ["Some of these results are doubtful; see the notes after them."], "band_gap_eV": {"HSE06": 1.35, "DD-r²SCAN": 1.35, "HISS": 1.72, "r²SCAN": 0.96}, "level_above_valence_band_eV": {"HSE06": 0.79, "DD-r²SCAN": 0.88, "HISS": 0.91, "r²SCAN": 0.69}, "distance_between_the_minima_u½Å": {"HSE06": 1.1, "DD-r²SCAN": 1.1, "HISS": 1.1, "r²SCAN": 1.07}, "longest_move_of_an_atom_Å": {"HSE06": 0.04, "DD-r²SCAN": 0.04, "HISS": 0.03, "r²SCAN": 0.03}, "part_of_each_relaxation_energy_from_ions_beyond_the_cell_eV": 0.01, "states": [{"charge": 1, "net_spin_μB": 2, "structure_in_HSE06": "One Mo lies on a 4-fold site of Ga, with 4 As at 2.47 Å.", "relaxation_energy_eV": {"HSE06": 0.07, "DD-r²SCAN": 0.07, "HISS": 0.08, "r²SCAN": 0.07}, "phonon_energy_meV": {"HSE06": 20, "DD-r²SCAN": 20, "HISS": 21, "r²SCAN": 19}, "Huang_Rhys_factor": {"HSE06": 3.3, "DD-r²SCAN": 3.3, "HISS": 3.5, "r²SCAN": 3.1}}, {"charge": 0, "net_spin_μB": 1, "structure_in_HSE06": "One Mo lies on a 4-fold site of Ga, with 4 As at 2.45 to 2.46 Å.", "relaxation_energy_eV": {"HSE06": 0.07, "DD-r²SCAN": 0.07, "HISS": 0.08, "r²SCAN": 0.07}, "phonon_energy_meV": {"HSE06": 20, "DD-r²SCAN": 20, "HISS": 21, "r²SCAN": 20}, "Huang_Rhys_factor": {"HSE06": 3.3, "DD-r²SCAN": 3.3, "HISS": 3.5, "r²SCAN": 3.1}}], "electron_capture": {"reaction": "Mo_Ga(+1) + e⁻ → Mo_Ga(0)", "centre": "attractive", "energy_released_eV": {"HSE06": 0.56, "DD-r²SCAN": 0.47, "HISS": 0.81, "r²SCAN": 0.27}, "barrier_on_the_curves_eV": {"HSE06": 0.76, "DD-r²SCAN": 0.52, "HISS": 1.55, "r²SCAN": 0.15}, "Marcus's_barrier_eV": {"HSE06": 0.81, "DD-r²SCAN": 0.55, "HISS": 1.69, "r²SCAN": 0.15}, "emitted_light_eV": {"HSE06": 0.48, "DD-r²SCAN": 0.4, "HISS": 0.73, "r²SCAN": 0.2}, "its_width_at_0_K_eV": {"HSE06": 0.1, "DD-r²SCAN": 0.1, "HISS": 0.1, "r²SCAN": 0.09}, "absorbed_light_that_frees_the_carrier_eV": {"HSE06": 0.63, "DD-r²SCAN": 0.54, "HISS": 0.88, "r²SCAN": 0.34}, "doubts_on_the_cross_section": "In HSE06 the capture releases over three times its relaxation energy, where one vibration gives far too little, and other routes usually take over. The coupling along the line is very weak, as it is where symmetry forbids it, so other vibrations, or a band just past the edge, may carry the capture. An attractive centre often captures much faster through its hydrogen-like states.", "direct_multiphonon_cross_section_at_300_K_cm²": {"HSE06": "under 1e-24", "DD-r²SCAN": "under 1e-24", "HISS": "under 1e-24", "r²SCAN": 1.2e-22}, "in_HSE06": {"coupling_eV_per_u½Å": 0.0, "coupling_taken_at": "Mo_Ga(0)", "Sommerfeld_factor_at_300_K": 3.2}}, "hole_capture": {"reaction": "Mo_Ga(0) + h⁺ → Mo_Ga(+1)", "centre": "neutral", "energy_released_eV": {"HSE06": 0.79, "DD-r²SCAN": 0.88, "HISS": 0.91, "r²SCAN": 0.69}, "barrier_on_the_curves_eV": {"HSE06": 2.09, "DD-r²SCAN": "over 2.5", "HISS": "over 2.5", "r²SCAN": 1.63}, "Marcus's_barrier_eV": {"HSE06": 1.8, "DD-r²SCAN": 2.3, "HISS": 2.2, "r²SCAN": 1.44}, "emitted_light_eV": {"HSE06": 0.72, "DD-r²SCAN": 0.81, "HISS": 0.83, "r²SCAN": 0.62}, "its_width_at_0_K_eV": {"HSE06": 0.1, "DD-r²SCAN": 0.09, "HISS": 0.1, "r²SCAN": 0.09}, "absorbed_light_that_frees_the_carrier_eV": {"HSE06": 0.87, "DD-r²SCAN": 0.95, "HISS": 0.99, "r²SCAN": 0.75}, "doubts_on_the_cross_section": "In HSE06 the capture releases over three times its relaxation energy, where one vibration gives far too little, and other routes usually take over. The coupling along the line is very weak, as it is where symmetry forbids it, so other vibrations, or a band just past the edge, may carry the capture. The coupling is that of one of several orbitals of nearly the same energy, so the carrier's own may differ.", "direct_multiphonon_cross_section_at_300_K_cm²": {"HSE06": "under 1e-24", "DD-r²SCAN": "under 1e-24", "HISS": "under 1e-24", "r²SCAN": "under 1e-24"}, "in_HSE06": {"coupling_eV_per_u½Å": 0.0006, "coupling_taken_at": "Mo_Ga(+1)", "Sommerfeld_factor_at_300_K": 1.0}}, "agreement_between_methods": {"the_level_lies": {"in the gap's upper half": "HSE06, DD-r²SCAN, HISS and r²SCAN"}, "the_lower_barrier_on_the_curves_is": {"the electron's": "HSE06, DD-r²SCAN, HISS and r²SCAN"}, "the_electron's_capture_is": {"inverted": "HSE06, DD-r²SCAN, HISS and r²SCAN"}, "the_hole's_capture_is": {"inverted": "HSE06, DD-r²SCAN, HISS and r²SCAN"}, "range_of_λ_among_the_hybrids_as_percent_of_its_mean": 10}, "atoms_in_HSE06": {"orbital_that_takes_the_carrier": "By Löwdin's projections at x = 0.5 and one k-point, which can make like atoms differ, it has 75% on Mo1 (mostly d), and 2% on the half of the atoms that is furthest from the defect.", "bonds_and_near_distances_that_change_most_Å_from_+1_to_0": ["Ga8–As4 2.491 → 2.463", "Ga7–As4 2.491 → 2.464", "Ga1–As1 2.490 → 2.464", "As2–Ga2 2.490 → 2.464", "Ga5–As3 2.488 → 2.463", "Ga6–As3 2.488 → 2.463"], "columns": "atom | place at x = 0, in Å from the defect's middle | move to x = 1, in Å | moments at x = 0 and 1, in μB | Bader charges likewise", "nearest_atoms": ["Mo1 | 0.00 0.00 0.00 | 0.00 0.01 -0.01 | 1.73 0.85 | 0.92 0.82", "As1 | 1.42 1.44 1.42 | -0.01 -0.01 -0.01 | 0.01 0.01 | -0.79 -0.79", "As2 | 1.42 -1.42 -1.44 | -0.01 0.01 0.01 | 0.01 0.01 | -0.79 -0.79", "As3 | -1.44 -1.42 1.42 | 0.01 0.01 -0.01 | 0.01 0.01 | -0.79 -0.79", "As4 | -1.43 1.42 -1.43 | 0.00 0.00 0.00 | 0.01 0.01 | -0.80 -0.80", "Ga1 | 2.85 -0.01 2.85 | -0.01 0.03 -0.01 | 0.01 0.00 | 0.81 0.80", "Ga2 | 2.85 -2.85 0.01 | -0.01 0.01 -0.03 | 0.01 0.00 | 0.81 0.80", "Ga3 | 2.85 2.87 -0.04 | -0.01 -0.02 0.03 | 0.01 0.00 | 0.80 0.79", "Ga4 | 2.85 0.04 -2.87 | -0.01 -0.03 0.02 | 0.01 0.00 | 0.80 0.79", "Ga5 | -2.87 0.04 2.85 | 0.01 -0.03 -0.01 | 0.01 0.00 | 0.80 0.79", "Ga6 | -2.87 -2.85 -0.04 | 0.01 0.01 0.03 | 0.01 0.00 | 0.80 0.79", "Ga7 | -2.86 2.86 0.01 | 0.01 -0.01 -0.03 | 0.01 0.00 | 0.81 0.80", "Ga8 | -2.86 -0.02 -2.86 | 0.01 0.03 0.01 | 0.01 0.00 | 0.81 0.80"]}, "curves_in_HSE06": {"columns": "x | Q in u½Å | the cell's energy in eV above its own minimum, of Mo_Ga(+1) | of Mo_Ga(0). Brackets mark a point that the curve leaves out, as one charge's electrons are changing their state there or before it, and a dash one that wasn't obtained.", "points": ["-7.18 | -7.90 | 2.586 | (3.397)", "-5.18 | -5.70 | 1.388 | 2.037", "-3.33 | -3.66 | 0.590 | 1.030", "-1.58 | -1.74 | 0.136 | 0.375", "0.00 | 0.00 | 0.000 | 0.058", "0.25 | 0.27 | 0.003 | 0.033", "0.50 | 0.55 | 0.014 | 0.015", "0.75 | 0.82 | 0.032 | 0.004", "1.00 | 1.10 | 0.057 | 0.000", "2.55 | 2.80 | 0.375 | 0.144", "4.15 | 4.56 | 1.016 | 0.609", "5.74 | 6.31 | 1.984 | 1.409", "7.37 | 8.11 | 3.347 | 2.609"]}, "host_crystal": {"primitive_cell_Å": ["2.8340 -2.8341 0.0000", "-2.8340 0.0000 -2.8340", "2.8340 2.8341 0.0000"], "supercell_matrix": [[3, 6, 3], [3, 0, 3], [3, 0, -3]], "nearest_image_Å": 17, "means_over_directions_in_r²SCAN": {"optical_permittivity": 11.67, "static_permittivity": 13.6, "mean_longitudinal_optical_phonon_meV": 36}, "masses_of_one_band_and_valley_in_HSE06": {"electron": {"density_of_states": 0.061, "harmonic_mean": 0.061}, "hole": {"density_of_states": 0.58, "harmonic_mean": 0.13}}}, "notes_on_the_results": {"notes_with_values_in_HSE06_unless_they_name_another_method": ["In the search for starts Mo_Ga(0) had another spin within 0.1 eV, so its spin is undecided.", "In this host bonds that should be equal can come out slightly unequal. "]}, "run_times": ["HSE06 relaxation and search for lower electronic states in our DFT code, 3 runs (216 atoms): 32 to 112 s each on one H100.", "HSE06 in our DFT code: both charges' relaxations, the points of both curves, and the searches for lower electronic states (216 atoms): 496 s on one H100.", "HSE06 relaxation of the perfect supercell, and band edges in the primitive cell, in our DFT code (216 atoms): 13 s on one H200.", "HSE06 electron–phonon couplings with the band edges in our DFT code (216 atoms): 282 s on one H100.", "DD-r²SCAN in our DFT code: both charges' relaxations, the points of both curves, and the searches for lower electronic states (216 atoms): 884 s on one H100.", "DD-r²SCAN relaxation of the perfect supercell, and band edges in the primitive cell, in our DFT code (216 atoms): 23 s on one H100.", "HISS in our DFT code: both charges' relaxations, the points of both curves, and the searches for lower electronic states (216 atoms): 658 s on one H100.", "HISS relaxation of the perfect supercell, and band edges in the primitive cell, in our DFT code (216 atoms): 24 s on one H100.", "r²SCAN in our DFT code: both charges' relaxations, the points of both curves, and the searches for lower electronic states (216 atoms): 5,526 s on 32 vCPUs (AMD EPYC 9755).", "r²SCAN relaxation of the perfect supercell, and band edges in the primitive cell, in our DFT code (216 atoms): 41 s on 32 vCPUs (AMD EPYC)."]}